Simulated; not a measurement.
{"formula": "K2RuONCl5", "space_group": "Pnma", "property": "band gap", "method": {"name": "HSE06, without phonons or spin–orbit coupling, but for the values that name the coupling", "program": "dft", "known_error": "In our tests on 13 compounds of Ru, Rh or Os without moments, to which it gave under 2.3 eV, HSE06's gap was always wider than the measured one, by 0.35 eV on average."}, "notes": ["If this gap lies between the filled and the empty d levels of Ru, excitations within that shell can absorb light far below it."], "structure": {"cell": {"a": 13.225, "b": 10.395, "c": 6.977}, "sites": [["K", "8d", 0.1458, 0.0013, 0.1446], ["Ru", "4c", 0.1071, 0.25, 0.674], ["O", "4c", 0.451, 0.25, 0.1091], ["N", "4c", 0.0089, 0.25, 0.5119], ["Cl", "4c", 0.0041, 0.25, 0.9554], ["Cl", "4c", 0.2227, 0.25, 0.4091], ["Cl", "4c", 0.2513, 0.25, 0.8777], ["Cl", "8d", 0.112, 0.0206, 0.6847]], "relaxed_in": "r²SCAN", "starting_structure": "a measured one from the Crystallography Open Database"}, "values": {"band_gap_eV": 3.36, "gap_type": "direct", "valence_top_at": "Γ", "conduction_bottom_at": "Γ", "least_direct_gap_eV": 3.36, "band_gap_with_spin_orbit_eV": 3.33}, "ground_state": {"method": "r²SCAN", "program": "dft", "energy_above_hull_meV_per_atom": 0, "band_gap_eV": 2.16, "magnetic_order": "none"}, "notes_on_the_results": {"notes": ["The gap with spin–orbit coupling is HSE06's, less the 0.03 eV that the coupling takes from the gap in r²SCAN on this structure."]}, "run_times": {"this_property": ["HSE06 single point with band energies (40 atoms, 8 k-points, bands at 6 k-points): 65 s on 32 vCPUs (AMD EPYC).", "r²SCAN+SOC single point with band energies (40 atoms, 12 k-points, with a search for the band edges over many further k-points): 43 s on 16 vCPUs (AMD EPYC).", "Together these used 46 vCPU-minutes.", "Of these, the runs added for a study of the band edges with spin–orbit coupling (methods run: r²SCAN+SOC) used 11 vCPU-minutes.", "A calculation may also rest on runs that weren't added for it."]}}